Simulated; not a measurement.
{"formula": "InRuF6", "space_group": "C2/m", "property": "refractive index and optical absorption", "method": {"name": "r²SCAN+rVV10 by independent particles, moved to HSE06's gap, without excitons, local fields, phonons or spin–orbit coupling", "program": "dft", "known_error": "We have no test on magnets, and in our tests on 54 other crystals with direct gaps over 1.2 eV, it missed the refractive index measured below the gap by 3% on average."}, "notes": ["Spin–orbit coupling, which is left out, may change the gap and this spectrum.", "The onsets share the error of HSE06's gap. In our one test on a magnet of a 4d or 5d metal HSE06's gap was about 2 eV wider than the measured one, and in 44 magnetic insulators of 3d metals it missed by 0.7 eV on average.", "The remaining notes are on the crystal's structure and ground state.", "Without a U, the gap in r²SCAN+rVV10 of a compound with moments on an open d shell can be several times too narrow.", "r²SCAN+rVV10 can choose the wrong magnetic order, or give one to a crystal that really has none."], "caution": "Some of these results are doubtful; see the notes after them.", "structure": {"cell": {"a": 5.159, "b": 8.061, "c": 5.157, "beta": 102.66}, "sites": [["In", "2a", 0, 0, 0], ["Ru", "2d", 0, 0.5, 0.5], ["F", "4i", 0.23, 0, 0.717], ["F", "8j", 0.2264, 0.3424, 0.7562]], "relaxed_in": "r²SCAN+rVV10", "starting_structure": "a calculated one from the Alexandria database"}, "values": {"refractive_index_at_long_wavelengths": 1.64, "electronic_permittivity": 2.69, "refractive_index_at_589_nm": 1.66, "refractive_index_at_589_nm_by_polarisation": {"along b": 1.58, "at 38° from a": 1.66, "at 51° from c": 1.74}, "birefringence_at_long_wavelengths": 0.143, "birefringence_at_589_nm": 0.159, "abbe_number": 34, "onset_of_direct_absorption_at_1_per_μm_eV": 2.9, "onset_above_band_gap_eV": 0.05, "onset_of_direct_absorption_at_10_per_μm_eV": 4.3, "direct_absorption_at_589_nm_per_μm": 0, "efficiency_of_an_ideal_solar_cell_0.5_μm_thick_by_direct_absorption_percent": 1.0}, "ground_state": {"method": "r²SCAN+rVV10", "program": "dft", "energy_above_hull_meV_per_atom": 75, "magnetic_order": "antiferromagnetic"}, "notes_on_the_results": {"notes": ["Every transition is moved up by 1.92 eV, which makes the least direct gap 2.89 eV, as in HSE06. The band gap in HSE06 is 2.84 eV, and without phonons nothing is absorbed between the two.", "The transition across r²SCAN+rVV10's least direct gap is forbidden or nearly so: its Kane energy 2|p|²/m is under 0.01 eV. No transition at that point up to 3.0 eV higher has a mean Kane energy of 1 eV.", "Some polarisation reaches 1 per μm at 2.89 eV, but from 3.39 to 4.23 eV none does, and only at 4.27 eV do they all. The first polarisation lies at 28° from b and the last at 12° from b, 23° apart. In between, the strongest absorption falls back to 0.00 per μm, at 3.06 eV.", "Up to 10 eV, the mean ε₂, smoothed by 0.1 eV, has peaks of 0.77 at 4.4 eV, 1.1 at 7.4 eV and 4.3 at 9.5 eV.", "Sunlight (AM1.5G) offers 2.8 mA/cm² above the band gap of 2.84 eV, of which a film 500 nm thick on a mirror, with no reflection at its front, absorbs 0.4 by direct transitions. With only the radiative loss of a perfect absorber with that gap, a film's efficiency would be 1.0%. That is as uncertain as the absorption near the edge.", "The shift exceeds the gap that it corrects, so the strength of the absorption near the edge is uncertain. Where that absorption is strong, the index is uncertain too, even at long wavelengths. In a magnet one shift for all transitions is crude, and those within an ion's own shell, which colour many such crystals, are missing. Local fields would lower the index and the absorption most for light polarised perpendicular to its layers. In our tests on four layered semiconductors, that index less the one within the layers was 0.2 to 0.6 too high, so a large birefringence may be half the real one, and a small one many times too small or of the wrong sign.", "A weaker band lies below the main absorption, and the onset at 1 per μm may be either's.", "The remaining notes are on the crystal's structure and ground state.", "The ground state leaves out spin–orbit coupling, which is strong on Ru, and can change or remove the moments, and with them the order and any gap."]}, "run_times": {"this_property": ["HSE06 single point with band energies (16 atoms, 40 k-points, bands at 6 k-points, spin-polarised): 84 s on 16 vCPUs (Intel Xeon).", "r²SCAN+rVV10 single point with independent-particle optics (16 atoms, 224 k-points, 128 bands, k·p interpolation between the k-points, spin-polarised): 95 s on 16 vCPUs (Intel Xeon).", "r²SCAN+rVV10 single point with independent-particle optics (16 atoms, 224 k-points, 1 k-point for the optics, 31 empty bands, spin-polarised): 84 s on 16 vCPUs (Intel Xeon).", "Together these used 70 vCPU-minutes."]}}